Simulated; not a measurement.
{"property": "core-level binding energies and their shifts (XPS)", "surface": "amorphous SiO₂ with 4.1 OH per nm²", "species": "SiMe3(NC4H8) (trimethyl(pyrrolidino)silane), after a reaction on the surface. It has become C7H18NSi (with H from the slab, with no bond to the surface). Within the slab 1 O–H bond opened.", "structure_from": "r²SCAN+rVV10 in our DFT code relaxed it, after a search with a learned potential. That search was for the whole adsorbate and met this product on the way, so other products may lie lower, and the barrier to it wasn't calculated. In that functional it lies at -1.19 eV from the clean slab and the free adsorbate.", "series": ["Core levels of the products of the adsorption of trimethylsilyl compounds, Me3SiX, on amorphous SiO₂ with 4.1 OH per nm², changing the group X", "Core levels of the products of the adsorption of SiMe3(NC4H8) on hydroxylated amorphous oxides, changing the oxide", "Core levels of the products of the adsorption of SiMe3(NC4H8) on the metals, nitrides and oxides that meet in selective deposition, changing the surface", "Core levels of the products of the adsorption of SiMe3(NC4H8) on amorphous SiO₂, changing how the surface is ended"], "slab": "The slab was cut from a glass that the learned potential PET-MAD-S 1.6 quenched from the melt, and that r²SCAN+rVV10 relaxed to zero stress. Its lower part is held, and the cut bonds there are capped with H or OH. That potential chose which silanols to condense, and annealed the top, and r²SCAN+rVV10 then chose among several forms. Here its cell has 60 O, 30 Si, 29 H, 7 C and N in all, on 1.45 nm², which makes 0.69 of the added species per nm². This is one patch of 1.5 nm² of one glass, whose sites differ from each other and from other patches'. It has strained small rings, and hollows about 5 Å deep. The clean face is metastable, as a rearranged form of a slab of 101 atoms lies about 1.6 eV lower in r²SCAN+rVV10.", "definition": "A binding energy is the energy that takes one electron out of that atom's core shell, with the other electrons relaxed and the nuclei held, as in the main line of an X-ray photoelectron spectrum (XPS). It counts from the clean face's vacuum level, with the substrate's own lines held where they are on the clean face, as spectra are aligned in practice. A measured spectrum counts from the sample's Fermi level, and so lies several eV lower, so it's the distances between the lines here, the substrate's included, that compare with one. A shift is this line less the other, so that a positive one is a higher binding energy. Its initial-state part is the change in the depth of the shell's Kohn–Sham level without a hole, and its final-state part is the rest, which is negative where the hole is better screened. Satellites, multiplets and vibrations are left out.", "method": "Plane-wave PAW DFT in VASP 6.6.1, in r²SCAN, HSE06 and PBEsol, all on that one structure, with a cutoff of 450 eV, real-space projectors, Gaussian smearing of 0.05 eV, the Γ point, and the Coulomb kernel cut off across the vacuum. The PAW files are O, Si_GW, H, C and N_GW. Each energy is the difference of two self-consistent total energies, with and without the hole (ΔSCF). The hole is spherical and has no spin, and the rest of the core is frozen. The runs have no spin. The electron leaves the slab. Our own classical correction turns the thin slab, with a hole in every cell, into a thick solid with one hole. It treats the hole as a charge in a layered dielectric (after Komsa and Pasquarello, Phys. Rev. Lett. 110, 095505, 2013), whose permittivity is the slab's own answer to a field in r²SCAN. With a hole the bands' fillings are held, with few or no empty bands, so VASP's warnings of too few bands and of their order are expected. The energy is minimised until a step gains under 3 meV, or for at most 16 steps (twice, if those still gain over 30), in PBEsol from the ground state's orbitals, and then in each other functional from the last one's. That aims at the state which grows out of the ground state, though where the hole pulls an empty level down, electrons can drift into it. Charges are Bader's, from critic2, and count the hole's own. They're only a rough guide to a shift, since a hole makes its atom's basin swell, and the border between two atoms of one element moves easily. So a species' gain of Bader electrons overstates what the hole draws from the slab, most of all where its atom is bonded to the surface. A bond here is a distance within about 0.4 Å of the sum of two covalent radii. For H that is 0.3 Å, so a line's fragment may be named without an H that bridges to the surface.", "scale": "The calculation gives only differences, so each functional is made to match one measured line of each element, which no shift depends on: Si 2p3/2 at 107.1 eV in SiH4 gas (our estimate from the 107.3 eV that Ozaki et al., 2016 give for Si 2p, which we take for the doublet's centre); N 1s at 405.52 eV in NH3 gas (as given by Jana and Herbert, 2023); C 1s at 290.84 eV in CH4 gas (as given by Wang and Chong, 2025); O 1s at 539.9 eV in H2O gas (as given by Ozaki et al., 2016).", "known_errors": "Our lab check was on OH, water and small molecules on oxides, half of them on TiO₂. r²SCAN missed 14 measured shifts between two lines of one element in one sample by 0.30 eV on average, or 11% of their mean size (HSE06 by 0.31 eV and PBEsol by 0.29 eV), and by 1.1 at most, and had the right sign in 14 of the 14 of 0.2 eV or more. It missed 4 distances between lines of unlike elements by 0.34 eV on average, or 0.16% (HSE06 by 0.26 eV and PBEsol by 0.53 eV), and by 0.5 at most. That met our own marks. It had no case like this one, with such a species on this sort of substrate, so these values' errors may be larger. On the molecules by which we chose the PAW files, r²SCAN's shifts differed on average from those of all-electron PySCF, whose whole core relaxes, by 0.18 eV for Si (7%; 6 molecules; 0.11 eV in the final-state part alone), 0.04 eV for N (1%; 8 molecules; 0.02 eV in the final-state part alone), 0.05 eV for C (1%; 10 molecules; 0.03 eV in the final-state part alone) and 0.03 eV for O (2%; 8 molecules; 0.05 eV in the final-state part alone). In tests on a few insulators and semiconductors, a line moved by 0.03 eV on average and 0.16 at most with the holes twice as far apart, at the same coverage (21 holes, in PBEsol); by 0.03 eV on average and 0.10 at most with a thicker slab (9 holes, in PBEsol); by 0.01 eV on average and 0.08 at most with a finer k-mesh (15 holes, in PBEsol); by 0.03 eV on average and 0.13 at most with a cutoff of 600 eV and exact projectors (9 holes, in r²SCAN). Between our thin slabs of one compound, the distance of the substrate's own lines from each other varies by up to about 0.4 eV (0.7 in SrTiO₃). No shift of a surface species from a free molecule was checked against measurements, and such a one also has the error of the face's vacuum level. The lines are for this coverage, and include the field of the species in the other cells. In three PBEsol tests outside metals, a quarter of the coverage moved a line by 0.14 to 0.37 eV, or 14 to 27% of the species' change to the vacuum level. A line also depends on its structure: bonds 0.02 Å shorter moved one molecule's Hf 4f by 0.22 eV.", "substrate": {"about": "Its own lines are of a hole on one atom near the clean slab's middle, which is only 5 Å under its outermost atoms, moved by their initial-state shifts to the mean of that element's atoms there.", "binding_energy_eV": {"Si 2p3/2": {"r²SCAN": 108.86, "HSE06": 108.91, "PBEsol": 108.59}, "O 1s": {"r²SCAN": 538.2, "HSE06": 538.17, "PBEsol": 538.16}}, "standard_deviation_of_those_atoms'_levels_in_r²SCAN_eV": {"Si": 0.18, "O": 0.16}, "electronic_permittivity_in_the_slab's_middle_in_r²SCAN": 2.3, "change_of_the_vacuum_level_from_the_clean_face's_in_r²SCAN_eV": -0.94}, "lines": [{"line": "Si 2p3/2", "atom": "Si1", "which_is": "Si in C7H18NSi (which has no bond to the surface), bonded to N and 3 C", "atoms_like_it_with_itself": 1, "bond_lengths_ang": {"N": [1.82], "C": [1.85, 1.85, 1.86]}, "height_over_the_clean_face's_outermost_heavy_atom_ang": 2.5, "binding_energy_eV": {"r²SCAN": 107.03, "HSE06": 107.08, "PBEsol": 106.98}, "shifts": [{"from": "the substrate's own line", "eV": {"r²SCAN": -1.83, "HSE06": -1.83, "PBEsol": -1.61}, "initial-state_part_in_r²SCAN_eV": -1.54, "final-state_part_in_r²SCAN_eV": -0.29}, {"from": "free SiMe3(NC4H8)'s Si bonded to N and 3 C", "eV": {"r²SCAN": 1.33, "HSE06": 1.36, "PBEsol": 1.28}, "initial-state_part_in_r²SCAN_eV": 1.84, "final-state_part_in_r²SCAN_eV": -0.51}], "in_r²SCAN": {"bader_charge_without_and_with_the_hole_e": [2.85, 2.01], "species'_gain_of_bader_electrons_with_the_hole": 0.05, "correction_for_the_hole's_images_already_included_eV": 2.62}}, {"line": "N 1s", "atom": "N2", "which_is": "N in C7H18NSi (which has no bond to the surface), bonded to H, 2 C and Si", "atoms_like_it_with_itself": 1, "bond_lengths_ang": {"H": [1.11], "C": [1.5, 1.51], "Si": [1.82]}, "hydrogen_bonds": ["donated to O, 1.46 Å from the H"], "height_over_the_clean_face's_outermost_heavy_atom_ang": 0.8, "binding_energy_eV": {"r²SCAN": 405.75, "HSE06": 405.87, "PBEsol": 405.82}, "shifts": [{"from": "free SiMe3(NC4H8)'s N bonded to 2 C and Si", "eV": {"r²SCAN": 2.42, "HSE06": 2.51, "PBEsol": 2.32}, "initial-state_part_in_r²SCAN_eV": 3.11, "final-state_part_in_r²SCAN_eV": -0.69}], "in_r²SCAN": {"bader_charge_without_and_with_the_hole_e": [-1.43, -1.3], "species'_gain_of_bader_electrons_with_the_hole": 0.1, "correction_for_the_hole's_images_already_included_eV": 2.48}}, {"line": "C 1s", "atom": "C3", "which_is": "C in C7H18NSi (which has no bond to the surface), bonded to 2 H, N and C", "atoms_like_it_with_itself": 2, "bond_lengths_ang": {"H": [1.09, 1.09], "N": [1.5], "C": [1.52]}, "height_over_the_clean_face's_outermost_heavy_atom_ang": 0.7, "binding_energy_eV": {"r²SCAN": 291.71, "HSE06": 291.78, "PBEsol": 291.68}, "shifts": [{"from": "free SiMe3(NC4H8)'s C bonded to 2 H, N and C", "eV": {"r²SCAN": 0.7, "HSE06": 0.73, "PBEsol": 0.63}, "initial-state_part_in_r²SCAN_eV": 1.39, "final-state_part_in_r²SCAN_eV": -0.69}], "in_r²SCAN": {"bader_charge_without_and_with_the_hole_e": [0.23, -0.78], "species'_gain_of_bader_electrons_with_the_hole": 0.07, "range_of_the_like_atoms'_initial-state_shifts_from_this_one_eV": [0.0, 0.07], "correction_for_the_hole's_images_already_included_eV": 2.46}}, {"line": "C 1s", "atom": "C4", "which_is": "C in C7H18NSi (which has no bond to the surface), bonded to 3 H and Si", "atoms_like_it_with_itself": 3, "bond_lengths_ang": {"H": [1.09, 1.09, 1.09], "Si": [1.85]}, "height_over_the_clean_face's_outermost_heavy_atom_ang": 3.1, "binding_energy_eV": {"r²SCAN": 290.43, "HSE06": 290.47, "PBEsol": 290.43}, "shifts": [{"from": "free SiMe3(NC4H8)'s C bonded to 3 H and Si", "eV": {"r²SCAN": 0.85, "HSE06": 0.88, "PBEsol": 0.8}, "initial-state_part_in_r²SCAN_eV": 1.33, "final-state_part_in_r²SCAN_eV": -0.48}], "in_r²SCAN": {"bader_charge_without_and_with_the_hole_e": [-0.81, -1.4], "species'_gain_of_bader_electrons_with_the_hole": 0.04, "range_of_the_like_atoms'_initial-state_shifts_from_this_one_eV": [-0.06, 0.19], "correction_for_the_hole's_images_already_included_eV": 2.67}}, {"line": "C 1s", "atom": "C5", "which_is": "C in C7H18NSi (which has no bond to the surface), bonded to 2 H and 2 C", "atoms_like_it_with_itself": 2, "bond_lengths_ang": {"H": [1.09, 1.09], "C": [1.52, 1.53]}, "height_over_the_clean_face's_outermost_heavy_atom_ang": -0.6, "binding_energy_eV": {"r²SCAN": 290.59, "HSE06": 290.62, "PBEsol": 290.58}, "shifts": [{"from": "free SiMe3(NC4H8)'s C bonded to 2 H and 2 C", "eV": {"r²SCAN": 0.19, "HSE06": 0.2, "PBEsol": 0.1}, "initial-state_part_in_r²SCAN_eV": 0.96, "final-state_part_in_r²SCAN_eV": -0.77}], "in_r²SCAN": {"bader_charge_without_and_with_the_hole_e": [0.03, -1.07], "species'_gain_of_bader_electrons_with_the_hole": 0.06, "correction_for_the_hole's_images_already_included_eV": 2.37}}, {"line": "O 1s", "atom": "O6", "which_is": "surface O bonded to Si", "atoms_like_it_with_itself": 1, "bond_lengths_ang": {"Si": [1.58]}, "hydrogen_bonds": ["accepted from O, 1.70 Å from the H", "accepted from N, 1.46 Å from the H"], "height_over_the_clean_face's_outermost_heavy_atom_ang": -0.4, "binding_energy_eV": {"r²SCAN": 535.77, "HSE06": 535.7, "PBEsol": 535.88}, "shifts": [{"from": "the substrate's own line", "eV": {"r²SCAN": -2.43, "HSE06": -2.47, "PBEsol": -2.28}, "initial-state_part_in_r²SCAN_eV": -1.94, "final-state_part_in_r²SCAN_eV": -0.49}], "in_r²SCAN": {"bader_charge_without_and_with_the_hole_e": [-1.52, -0.85], "correction_for_the_hole's_images_already_included_eV": 2.35}}], "agreement_of_the_functionals": {"shifts_whose_sign_they_agree_on": 7, "shifts_whose_sign_they_disagree_on": 0, "their_mean_span": "0.13 eV, or 10% of the shifts' mean size"}, "clean_face's_top_atoms'_binding_energies_in_r²SCAN_eV": ["O bonded to H and Si, 0.0 Å deep: 537.80", "O bonded to H and Si, 0.4 Å deep: 538.92", "Si bonded to 4 O, 1.7 Å deep: 108.88", "O bonded to 2 Si, 2.8 Å deep: 538.15"], "structure": {"about": "In Å, with z along the outward normal. The atoms with lines are numbered, and the rest of the species and the slab's nearest atoms follow.", "cell_ang": [[12.048, 0.0, 0.0], [-0.184, 12.041, 0.0], [0.0, 0.0, 25.0]], "atoms": ["Si1 0.00 0.00 0.00", "N2 0.11 -0.69 -1.68", "C3 -0.06 -2.18 -1.78", "C4 -1.68 -0.49 0.62", "C5 0.57 -2.52 -3.12", "O6 -2.00 0.20 -2.85", "H -0.77 -0.28 -2.22", "C 0.18 1.84 -0.19", "H -0.58 2.23 -0.87", "H 0.05 2.32 0.79", "H 1.16 2.12 -0.57", "H -2.45 -0.17 -0.09", "H -1.77 -1.57 0.74", "H -1.88 -0.03 1.59", "C 1.38 -0.74 1.00", "H 1.41 -0.26 1.99", "H 1.26 -1.81 1.17", "H 2.36 -0.58 0.54", "C 1.82 -1.63 -3.13", "C 1.35 -0.33 -2.47", "H 2.61 -2.09 -2.54", "H 2.20 -1.45 -4.13", "H -0.12 -2.23 -3.92", "H 0.80 -3.58 -3.22", "H -1.12 -2.43 -1.72", "H 0.48 -2.67 -0.96", "H 2.11 0.09 -1.81", "H 1.07 0.43 -3.19", "Si -2.02 1.45 -3.81", "H -3.65 -0.21 -2.91", "O -2.04 -4.31 -2.89", "O 0.79 2.07 -4.98", "O -1.03 2.68 -3.28", "O -4.62 -0.13 -3.14", "O -3.51 2.09 -3.97", "O 0.51 -0.53 -6.03", "O -1.52 1.08 -5.37", "O 0.78 -3.18 -6.46", "H -1.96 -5.09 -2.35", "O -2.49 -3.30 -5.26", "Si -0.02 1.03 -5.95", "O 1.75 -5.52 -5.41", "Si 0.12 -1.79 -7.01", "Si -4.90 1.24 -3.96", "Si -0.01 3.35 -4.34", "O -1.50 -1.83 -7.11", "O -7.01 -4.38 -3.69", "O -5.91 -2.32 -2.51", "Si 0.82 -4.82 -6.54"]}, "run_times": ["the ground state of a slab in VASP, in PBEsol and then r²SCAN and then HSE06, with its answer to a field (127 atoms): 1,447 s on 16 vCPUs (AMD EPYC).", "a core hole of a slab in VASP, in PBEsol and then r²SCAN and then HSE06, 6 runs (127 atoms): 582 to 1,138 s each on 16 vCPUs (AMD EPYC, Intel Xeon)."]}